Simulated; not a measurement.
{"material": "amorphous SiO₂/largely crystalline HfO₂ with an oxide layer of 75% Ta and 25% Y", "family": "dipole layers between amorphous silica and largely crystalline hafnia", "design": {"dopant": "Ta", "codopant": "Y", "share": 25}, "added_cations_1e14_per_cm2": {"Ta": 5.44, "Y": 1.81}, "method": "Learned potentials made this structure. NEP89 quenched the two films, and PET-MAD relaxed them, and then, with every mass set to 25 u, melted the middle of the stack at 5000 K, held it at 3200 K for 4.5 ps, cooled it to 1400 K in 9 ps and then to 100 K, and relaxed it. r²SCAN at 500 eV (PAW, Γ point, dipole correction) then relaxed it for up to 12 steps, towards 0.12 eV/Å. Atoms tagged 0 stayed where the potentials put them, and those tagged 2 moved as one body. The undoped stacks' and crystalline oxides' values were calculated beforehand in the DFT code, with the same PAW files. A threshold shift is the vacuum step of a blank, which is the same stack with a layer of HfO₂, less this stack's.", "check_against_measurements": "This method missed its check: for six elements, differences between mean shifts were 0.32 V off, where 0.25 was allowed and predicting no change gives 0.44. That supports a large change's direction, and not its size. The other quantities are unchecked. Measured with Y alone, in other stacks: −0.14 V for 0.1 nm of its oxide, and −0.22 V for 0.7 nm (Zheng et al., IEEE Transactions on Electron Devices, 2022).", "limits": "There is no silicon channel, gate metal or fixed charge, and the layer was put at the interface by hand. The potentials have no explicit long-range electrostatics. PET-MAD's energies favour large dipoles more than r²SCAN's do, so it probably exaggerates differences between layers. The slab's free faces can set its gap. The melt's height is fixed by an assumed volume for each oxide, which the added thickness mostly repeats.", "note": "This is one small glass. Its step scatters from glass to glass by 0.6 to 1.2 V, depending on the layer, so only the mean of many is a prediction. A state's shares are as the DFT code divides it among the atoms, and another division would give other shares.", "zero_of_the_shifts": "The blank only adds HfO₂ to HfO₂, which should shift nothing, yet its vacuum step lies 0.26 ± 0.05 V from that of the stack with no layer, for an unknown cause. So the zero of these shifts is unsure by about that much, and those from the blank were mostly more negative than the measured ones. This layer's mean shift is negative from the blank and positive from the stack with no layer, so the calculation doesn't show which way it moves a threshold.", "threshold_shift_of_all_cells_V": {"mean": -0.207, "standard_error": 0.069, "cells": 126, "mean_from_the_stack_with_no_layer": 0.056}, "r2SCAN": {"vacuum_step_hafnia_less_silica_eV": -0.731, "slab_gap_eV": 3.426, "highest_filled_state_shares": {"O": 0.95, "Si": 0.0, "Hf": 0.05, "Ta": 0.0, "Y": 0.0}, "lowest_empty_state_shares": {"O": 0.34, "Si": 0.01, "Hf": 0.04, "Ta": 0.61, "Y": 0.01}, "threshold_shift_V": -1.655, "largest_force_left_eV_per_angstrom": 0.899, "dopants": {"Ta": {"effective_coordination_number": 5.04, "oxygen_bond_angstrom": 1.932, "share_of_its_oxygens_on_Si": 0.22, "share_of_its_oxygens_on_Hf": 0.43}, "Y": {"effective_coordination_number": 4.1, "oxygen_bond_angstrom": 2.205, "share_of_its_oxygens_on_Si": 0.56, "share_of_its_oxygens_on_Hf": 0.22}}, "Si_O_Si_bridges": 42, "oxygens_on_one_Si": 11, "O_O_bonds": 0}, "structure_from_the_learned_potentials": {"cell_angstrom": [10.5, 10.5, 30.0], "elements": "O Si Si Si O O O Si O O O Si Si O Si O Si Si Si O Si O O Si O O O Si Si O O O O O Si O O Si O O Si O O O O Si O O Si O O O O Si O Si O O O Si Si O O Si O O O O O O O O Hf O O Hf O O O O Hf O O Hf Hf O Hf O O O Hf O Hf O O O O O Hf O Hf O O O Hf O O Hf O O Hf Hf O O Hf O O O O Hf Hf O O O O Hf O Hf O O Hf O O O Hf O O O Hf O Hf O O Hf Ta O O O O O Ta Y O O O O O O O Y O Ta Ta Ta Ta O O O O O", "tags": "11100011111001000110111001011001110001011000001100101011000001110010000121212211121221122211111221212111221211112122221122111122221211222222112111111111111111111111111111", "positions_angstrom": [[1.643, 3.036, 14.798], [3.238, 4.437, 11.473], [6.674, 7.045, 9.388], [1.159, 3.825, 6.192], [6.919, 7.622, 6.208], [6.469, 1.469, 6.429], [10.306, 4.035, 10.061], [0.279, 4.437, 11.534], [1.824, 0.984, 13.104], [9.693, 0.955, 10.183], [1.414, 10.275, 10.752], [8.874, 3.632, 6.517], [10.361, 4.846, 8.692], [9.314, 6.168, 16.012], [3.841, 4.795, 5.996], [1.033, 4.197, 7.778], [7.846, 0.888, 7.106], [8.022, 0.962, 10.325], [4.442, 0.154, 10.047], [4.77, 3.497, 5.597], [8.274, 6.223, 11.604], [3.069, 3.188, 12.501], [1.983, 9.042, 13.032], [8.081, 8.376, 7.091], [1.217, 0.791, 8.428], [4.21, 8.698, 17.595], [1.856, 8.238, 7.609], [5.305, 4.198, 16.059], [0.352, 0.05, 9.578], [8.982, 2.022, 6.811], [10.392, 9.069, 9.061], [9.526, 5.315, 12.11], [5.802, 7.306, 10.786], [6.97, 5.534, 12.378], [2.26, 1.358, 7.326], [3.602, 4.779, 7.595], [3.718, 9.927, 8.819], [8.292, 9.314, 12.454], [2.317, 4.683, 5.403], [7.732, 2.189, 11.376], [1.754, 2.606, 13.267], [7.567, 8.204, 8.651], [1.594, 2.268, 6.177], [10.159, 4.002, 5.566], [4.715, 6.122, 5.674], [6.066, 3.047, 6.48], [1.752, 5.129, 11.404], [5.652, 1.065, 9.999], [0.318, 7.854, 8.085], [0.245, 6.421, 8.858], [9.739, 9.874, 12.942], [8.157, 9.908, 6.55], [5.577, 3.377, 17.442], [4.162, 3.597, 8.537], [0.429, 3.148, 12.486], [5.546, 6.476, 12.229], [7.372, 3.883, 5.955], [3.384, 2.216, 8.138], [7.768, 0.681, 8.692], [3.17, 9.232, 7.443], [5.41, 7.195, 6.684], [3.824, 3.91, 10.066], [7.88, 6.088, 10.02], [2.29, 10.267, 12.066], [5.585, 6.609, 8.199], [2.811, 0.039, 6.549], [3.811, 10.363, 11.497], [9.612, 7.793, 6.964], [8.996, 4.578, 7.84], [4.389, 8.449, 6.752], [5.712, 3.369, 8.052], [5.301, 7.226, 13.591], [4.232, 10.452, 24.168], [5.939, 3.719, 14.688], [5.704, 10.453, 22.783], [3.124, 10.383, 20.47], [2.939, 8.709, 24.54], [8.224, 6.951, 22.589], [5.838, 5.724, 16.594], [6.269, 3.208, 19.759], [7.871, 6.641, 17.2], [8.227, 3.452, 22.59], [1.849, 5.193, 20.986], [4.232, 3.452, 24.171], [6.816, 5.205, 23.075], [4.243, 8.566, 20.461], [0.732, 4.877, 19.406], [5.699, 6.953, 22.781], [0.133, 1.702, 24.591], [0.132, 8.704, 24.593], [6.301, 1.62, 18.441], [10.031, 0.091, 19.257], [8.233, 3.643, 20.421], [6.988, 8.732, 20.909], [1.388, 6.842, 19.171], [2.978, 10.453, 22.582], [5.38, 8.701, 24.596], [1.754, 8.796, 20.827], [9.484, 3.452, 24.171], [0.658, 8.321, 17.203], [1.565, 5.207, 23.069], [4.769, 0.473, 19.464], [3.663, 4.374, 16.09], [1.793, 1.404, 20.805], [1.569, 1.704, 23.068], [0.448, 6.956, 22.778], [6.534, 7.1, 18.927], [6.819, 1.702, 23.076], [6.952, 5.306, 20.915], [7.79, 1.649, 20.817], [5.653, 8.924, 19.098], [8.219, 6.952, 20.389], [5.704, 3.453, 22.784], [10.08, 3.069, 19.693], [1.568, 8.705, 23.066], [0.453, 10.454, 22.777], [0.13, 5.204, 24.594], [5.377, 5.204, 24.597], [7.196, 10.245, 18.85], [0.843, 1.648, 19.025], [9.482, 6.953, 24.171], [8.23, 10.446, 22.59], [4.149, 5.789, 19.443], [9.56, 5.396, 20.495], [2.352, 6.76, 15.425], [8.402, 10.26, 20.491], [2.976, 3.455, 22.587], [9.486, 10.45, 24.17], [8.19, 5.205, 24.544], [8.193, 1.705, 24.545], [0.371, 8.658, 19.189], [2.936, 5.209, 24.54], [2.17, 10.364, 18.563], [5.467, 0.525, 16.862], [6.817, 8.703, 23.074], [2.972, 6.962, 22.585], [0.451, 3.455, 22.778], [2.94, 1.706, 24.539], [4.229, 6.955, 24.169], [5.38, 1.702, 24.596], [2.941, 6.902, 20.483], [9.559, 8.53, 20.762], [8.19, 8.702, 24.547], [5.85, 4.98, 18.917], [2.085, 3.398, 16.656], [0.354, 2.258, 17.033], [4.313, 5.47, 12.009], [7.728, 10.053, 11.144], [0.063, 7.922, 14.652], [6.942, 8.434, 16.387], [3.466, 10.377, 16.832], [7.512, 3.276, 13.245], [8.473, 7.729, 12.082], [1.005, 5.051, 17.15], [8.114, 2.039, 17.651], [9.021, 3.168, 14.801], [7.494, 1.038, 15.232], [7.889, 5.004, 18.441], [10.056, 0.281, 15.445], [4.387, 7.33, 15.534], [2.029, 3.352, 18.67], [9.133, 1.842, 16.056], [0.588, 9.614, 14.321], [6.472, 9.931, 15.362], [0.66, 6.809, 16.189], [4.616, 9.582, 15.11], [2.127, 9.956, 15.638], [3.102, 1.764, 16.866], [7.206, 9.423, 13.674], [9.107, 7.512, 18.558]]}, "structure_after_r2SCAN": {"cell_angstrom": [10.5, 10.5, 30.0], "elements": "O Si Si Si O O O Si O O O Si Si O Si O Si Si Si O Si O O Si O O O Si Si O O O O O Si O O Si O O Si O O O O Si O O Si O O O O Si O Si O O O Si Si O O Si O O O O O O O O Hf O O Hf O O O O Hf O O Hf Hf O Hf O O O Hf O Hf O O O O O Hf O Hf O O O Hf O O Hf O O Hf Hf O O Hf O O O O Hf Hf O O O O Hf O Hf O O Hf O O O Hf O O O Hf O Hf O O Hf Ta O O O O O Ta Y O O O O O O O Y O Ta Ta Ta Ta O O O O O", "tags": "11100011111001000110111001011001110001011000001100101011000001110010000121212211121221122211111221212111221211112122221122111122221211222222112111111111111111111111111111", "positions_angstrom": [[1.591, 2.815, 14.655], [3.244, 4.39, 11.481], [6.701, 7.004, 9.358], [1.159, 3.825, 6.192], [6.919, 7.622, 6.208], [6.469, 1.469, 6.429], [10.318, 3.987, 10.023], [0.299, 4.327, 11.504], [1.945, 0.808, 13.008], [9.77, 0.915, 10.189], [1.556, 10.235, 10.67], [8.874, 3.632, 6.517], [10.361, 4.846, 8.692], [9.44, 5.578, 15.633], [3.841, 4.795, 5.996], [1.033, 4.197, 7.778], [7.846, 0.888, 7.106], [8.124, 0.9, 10.288], [4.47, 0.112, 10.052], [4.77, 3.497, 5.597], [8.279, 6.084, 11.506], [3.074, 3.094, 12.433], [2.024, 8.789, 12.841], [8.081, 8.376, 7.091], [1.217, 0.791, 8.428], [4.262, 8.056, 17.31], [1.856, 8.238, 7.609], [5.492, 3.669, 15.79], [0.422, 0.013, 9.582], [8.982, 2.022, 6.811], [10.392, 9.069, 9.061], [9.494, 5.138, 12.089], [5.836, 7.207, 10.76], [6.984, 5.358, 12.234], [2.26, 1.358, 7.326], [3.602, 4.779, 7.595], [3.718, 9.927, 8.819], [8.373, 9.192, 12.318], [2.317, 4.683, 5.403], [7.803, 2.127, 11.291], [1.775, 2.41, 13.134], [7.567, 8.204, 8.651], [1.594, 2.268, 6.177], [10.159, 4.002, 5.566], [4.715, 6.122, 5.674], [6.066, 3.047, 6.48], [1.745, 5.062, 11.421], [5.542, 1.181, 9.968], [0.318, 7.854, 8.085], [0.245, 6.421, 8.858], [9.868, 9.662, 12.72], [8.157, 9.908, 6.55], [5.821, 2.77, 17.096], [4.162, 3.597, 8.537], [0.438, 2.973, 12.365], [5.609, 6.344, 12.179], [7.372, 3.883, 5.955], [3.384, 2.216, 8.138], [7.768, 0.681, 8.692], [3.17, 9.232, 7.443], [5.41, 7.195, 6.684], [3.837, 3.945, 10.057], [7.908, 6.002, 9.916], [2.386, 10.079, 12.006], [5.585, 6.609, 8.199], [2.811, 0.039, 6.549], [3.931, 10.129, 11.495], [9.612, 7.793, 6.964], [8.996, 4.578, 7.84], [4.389, 8.449, 6.752], [5.712, 3.369, 8.052], [5.532, 7.044, 13.577], [4.534, 9.834, 23.836], [6.103, 3.297, 14.378], [6.007, 9.836, 22.452], [3.45, 9.79, 20.202], [3.242, 8.092, 24.209], [8.527, 6.334, 22.257], [6.018, 5.177, 16.335], [6.438, 2.618, 19.453], [8.047, 6.072, 16.898], [8.53, 2.835, 22.258], [2.143, 4.596, 20.665], [4.535, 2.835, 23.839], [7.119, 4.588, 22.743], [4.51, 7.966, 20.088], [0.976, 4.308, 19.142], [6.002, 6.336, 22.449], [0.436, 1.084, 24.26], [0.435, 8.086, 24.262], [6.56, 1.037, 18.162], [10.306, -0.495, 18.97], [8.474, 2.996, 19.979], [7.238, 8.151, 20.558], [1.613, 6.268, 18.914], [3.281, 9.836, 22.251], [5.682, 8.084, 24.265], [2.027, 8.215, 20.505], [9.786, 2.835, 23.84], [0.905, 7.673, 16.911], [1.868, 4.589, 22.738], [5.139, -0.09, 19.367], [3.862, 3.874, 15.824], [2.114, 0.815, 20.533], [1.872, 1.087, 22.736], [0.751, 6.338, 22.447], [6.73, 6.531, 18.623], [7.122, 1.085, 22.745], [7.199, 4.693, 20.562], [7.97, 1.028, 20.508], [5.876, 8.388, 18.697], [8.425, 6.361, 20.067], [6.006, 2.836, 22.452], [10.423, 2.474, 19.568], [1.871, 8.088, 22.735], [0.756, 9.837, 22.446], [0.433, 4.586, 24.262], [5.68, 4.586, 24.265], [7.482, 9.663, 18.494], [1.105, 1.073, 18.835], [9.784, 6.336, 23.839], [8.533, 9.829, 22.259], [4.331, 5.214, 19.032], [9.774, 4.806, 20.103], [2.44, 6.172, 15.0], [8.634, 9.669, 20.161], [3.279, 2.838, 22.255], [9.789, 9.833, 23.838], [8.493, 4.588, 24.213], [8.496, 1.088, 24.214], [0.587, 8.041, 18.91], [3.239, 4.591, 24.208], [2.46, 9.855, 18.292], [5.465, -0.185, 16.86], [7.12, 8.086, 22.742], [3.275, 6.345, 22.253], [0.754, 2.838, 22.447], [3.243, 1.088, 24.208], [4.532, 6.337, 23.837], [5.683, 1.085, 24.265], [3.199, 6.333, 20.156], [9.802, 7.919, 20.449], [8.493, 8.085, 24.215], [6.059, 4.408, 18.65], [2.3, 2.897, 16.437], [0.561, 1.705, 16.85], [4.296, 5.432, 12.052], [7.766, 9.986, 11.058], [0.105, 7.445, 14.37], [6.976, 7.895, 16.183], [3.514, 9.811, 16.565], [7.806, 3.151, 13.123], [8.458, 7.593, 11.978], [1.172, 4.546, 16.925], [8.463, 1.712, 17.828], [9.06, 2.529, 14.784], [7.516, 0.488, 15.791], [8.082, 4.453, 18.09], [10.012, -0.307, 15.379], [4.466, 6.776, 15.425], [2.293, 2.778, 18.389], [9.285, 1.315, 16.102], [0.602, 9.159, 14.145], [6.514, 9.448, 15.271], [0.792, 6.221, 15.836], [4.663, 9.124, 14.934], [2.12, 9.462, 15.399], [3.253, 1.229, 16.416], [7.388, 9.372, 13.614], [9.298, 6.95, 18.224]]}, "run_times": ["melt and quench of 2 cells with the learned potential PET-MAD, 64 runs (170 atoms): 2,291 to 6,774 s each on 4 vCPUs (AMD EPYC, Intel Xeon).", "r²SCAN relaxation, 128 runs (170 atoms): 118 to 1,296 s each on 16 vCPUs (AMD EPYC, Intel Xeon).", "HSE06 single point, 4 runs (170 atoms): 442 to 1,157 s each on 16 vCPUs (AMD EPYC)."]}